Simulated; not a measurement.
{"what": "Decomposition of RhO2 in the gas", "formula": "RhO2", "about": "The first step by which one uncharged molecule falls into two, in the gas, which competes with atomic layer deposition. Routes of several steps, chains of radicals, reactions between molecules and those on surfaces weren't searched, and any of them can be far faster. The molecule is a precursor, a co-reactant or a possible by-product of a cycle that deposits a conductor, and may never have been made. Formulas show which atoms are joined, and no multiple bonds.", "method": {"program": "The DFT code, in Gaussian basis sets, with all electrons and scalar relativity (X2C), but for the values that are marked as in plane waves.", "search": "The learned potential OrbMol-v2 searched each species' shapes, conformers and spins. It also ranked the breaking of every bond outside a ring, and the usual eliminations, in which an atom or group moves through a ring of up to six to another that then leaves. It sought the saddles of up to six with low products. DFT followed the loss of each ligand from a metal, and what the potential found likeliest of the rest. Retro-ene steps, those that break two bonds of a ring, and most within one alkyl group weren't searched.", "structures": "The lowest few forms of each low spin, and the saddles, were relaxed in PBE0-D3(BJ), which also gave the harmonic vibrations. That used x2c-TZVPPall on C and H, and the energies' basis on other atoms.", "energies": "Single points on those structures, each with a search for lower electronic states, in x2c-TZVPPall (quadruple zeta from K on) with added diffuse functions, and with no counterpoise correction. Open shells are unrestricted, and so is a singlet where that lowers it. Each species has the spin that is lowest in ωB97M-V, which is the main method, and a saddle has the molecule's. ωB97M(2) is a double hybrid, which can fail badly for a partly filled d shell.", "CCSD(T)": "On restricted Hartree–Fock orbitals, in x2c-TZVPPall, plus MP2's change on going to x2c-QZVPPall with added diffuse functions. Hf to Hg instead have cc-pwCVTZ-PP and cc-pwCVQZ-PP, with core potentials. The valence is correlated, with any shells just under it. It isn't extrapolated to a complete basis.", "plane_waves": "Four functionals that are used on metals' surfaces are shown for comparison, and enter no rate. They are PAW single points on the same structures and spins, with 10 Å or more between periodic images, and cutoffs centred on 510 or 570 eV. RPBE has no dispersion, and optB88-vdW is close kin to rev-vdW-DF2, so their agreement shows little.", "thermal_terms": "An ideal gas of rigid rotors with unscaled harmonic vibrations, in one conformer. The entropy of modes under about 100 cm⁻¹ is damped by Grimme's formula. All the methods share these terms, and the spin–orbit shift.", "charges_and_bond_orders": "Intrinsic charges come from the DFT code's own form of intrinsic atomic orbitals, and bond orders are Wiberg–Mayer indices in similar orbitals.", "rates": "A channel with a saddle has transition-state theory's rate, with no tunnelling. One without is a rough ceiling, as no path was calculated: the equilibrium constant, times the rate at which its products would rejoin at every collision of hard spheres 5 Å across. That ceiling and kT/h cap every channel. A barrier to rejoining, a change of spin or the need to line up can make the real rate lower by powers of ten. Each is then slowed to 100 Pa of N2 by Lindemann and Hinshelwood's formula, with strong collisions and harmonic states. They're forward rates alone, and an error of 10 kJ/mol changes one 8-fold at 300 °C. The shared entropies' error can be tenfold too, and isn't in the spread."}, "check_against_measurements": "A check on 9 measured activation energies (of β-hydride elimination from alkyls of B, Al and Ga, and of the decay of SiH4, Si2H6 and GeH4) missed its marks, as only 5 gave a saddle in PBE0. With ωB97M-V added for such saddles, 9 of the same cases give one, and ωB97M-V is off by a mean of 10 kJ/mol (6.3%), and most on Si2H6, whose saddle lies under its products. Its changes between like molecules are 83% off, and too few are clear for a verdict. On 30 measured transition metals' bond enthalpies (nearly all to F, Cl or methyl, and none of them to Zr or Hf), ωB97M-V is off by a mean of 18 kJ/mol (4.8%), and passes the marks that were set beforehand. Those had too few cases like this molecule's fastest channel to check it. Against 5 measured rates of silanes' and aluminium alkyls' eliminations at high pressure, the rates were off by a mean factor of 18.1 in ωB97M-V, 19.8 in PBE0-D3(BJ) and 86.0 in r²SCAN-D4. As free-energy barriers, in ωB97M-V, 8 differences between them of over 0.2 eV (0.68 on average) were 29% off, and 100% had the right sign. So ωB97M-V missed our pass mark (tenfold, with differences under 50% off and 85% right in sign). No transition metal's rate was checked, nor the slowing at low pressure.", "searched": {"starts_of_the_molecule": 26, "channels_ranked_by_the_learned_potential": 2, "saddles_sought": 1, "saddles_that_it_found": 1}, "doubts": ["Rh has a degenerate ground state, whose spin–orbit lowering (about 13 kJ/mol to first order) is treated only roughly, and may be off by half or more. Every method shares that error.", "Some of these results are doubtful; see the notes after them."], "channels": [{"reaction": "RhO2 → Rh + O2", "how": "O and O join and leave the same Rh", "products_less_the_molecule": {"enthalpy_at_298_K_kJ_per_mol": {"ωB97M-V": 244.9, "PBE0-D3(BJ)": 279.9, "r²SCAN-D4": 377.4, "ωB97M(2)": 397.4, "CCSD(T)": 398.3}, "agreement": "They agree on its sign, and span 153 kJ/mol, or 63% of ωB97M-V's.", "the_same_in_plane_waves": {"rev-vdW-DF2": 426.2, "r²SCAN+rVV10": 380.8, "optB88-vdW": 419.7, "RPBE": 372.5}, "spin–orbit_shift_within_those_kJ_per_mol (only degenerate radicals' and atoms' first-order lowering)": -13.0, "PBE0-D3(BJ)_entropy_at_298_K_and_1_bar_J_per_mol_K": 116}, "saddle": {"notes": "It's the lowest of 16 tries with the learned potential, refined in PBE0-D3(BJ). It was followed downhill to both sides in PBE0-D3(BJ).", "over_the_molecule": {"enthalpy_at_298_K_kJ_per_mol": {"ωB97M-V": 269.4, "PBE0-D3(BJ)": 287.6, "r²SCAN-D4": 311.6, "ωB97M(2)": 369.9, "CCSD(T)": 329.5}, "agreement": "They agree on its sign, and span 100 kJ/mol, or 37% of ωB97M-V's.", "the_same_in_plane_waves": {"rev-vdW-DF2": 337.2, "r²SCAN+rVV10": 311.7, "optB88-vdW": 330.1, "RPBE": 324.2}, "spin–orbit_shift_within_those_kJ_per_mol (self-consistent two-component PBE0's)": -1.8, "PBE0-D3(BJ)_entropy_at_298_K_and_1_bar_J_per_mol_K": 8}, "in_PBE0-D3(BJ)": {"imaginary_wavenumber_cm⁻¹": 642, "breaking": [{"bond": "Rh–O", "length_Å": 1.749, "PBE0_order": 1.4}, {"bond": "Rh–O", "length_Å": 1.955, "PBE0_order": 0.8}], "forming": [{"bond": "O–O", "length_Å": 1.841, "PBE0_order": 0.49}], "atoms_Å": "Rh 0.000 0.000 0.000; O 0.605 1.566 -0.492; O -0.728 0.902 -1.575"}}, "forward_rate_at_300_°C": {"log10_per_s_in_100_Pa_of_N2": {"ωB97M-V": -15.5, "PBE0-D3(BJ)": -17.1, "r²SCAN-D4": -24.7, "ωB97M(2)": -26.5, "CCSD(T)": -26.5}, "in_ωB97M-V": {"at_high_pressure": {"log10_per_s": -11.1, "Arrhenius_energy_kJ_per_mol": 273, "log10_of_the_prefactor_per_s": 13.9}, "log10_of_the_share_of_10_Pa_of_this_reactant_that_this_step_alone_would_split_at_equilibrium": -6.1}}}, {"reaction": "RhO2 → RhO + O", "how": "a ligand leaves the metal", "products_less_the_molecule": {"enthalpy_at_298_K_kJ_per_mol": {"ωB97M-V": 363.4, "PBE0-D3(BJ)": 381.8, "r²SCAN-D4": 449.3, "ωB97M(2)": 465.2, "CCSD(T)": 447.3}, "agreement": "They agree on its sign, and span 102 kJ/mol, or 28% of ωB97M-V's.", "the_same_in_plane_waves": {"rev-vdW-DF2": 506.9, "r²SCAN+rVV10": 453.9, "optB88-vdW": 494.4, "RPBE": 460.3}, "spin–orbit_shift_within_those_kJ_per_mol (self-consistent two-component PBE0's)": -0.8, "PBE0-D3(BJ)_entropy_at_298_K_and_1_bar_J_per_mol_K": 131}, "ceiling_on_the_forward_rate_at_300_°C": {"log10_per_s_in_100_Pa_of_N2": {"ωB97M-V": -23.4, "PBE0-D3(BJ)": -25.0, "r²SCAN-D4": -31.0, "ωB97M(2)": -32.4, "CCSD(T)": -30.8}, "in_ωB97M-V": {"at_high_pressure": {"log10_per_s": -16.2, "Arrhenius_energy_kJ_per_mol": 363, "log10_of_the_prefactor_per_s": 16.8}, "log10_of_the_share_of_10_Pa_of_this_reactant_that_this_step_alone_would_split_at_equilibrium": -11.1}}}], "these_channels_together": {"conditions": "10 Pa of the vapour in 100 Pa of N2. In ωB97M-V at 300 °C the fastest is RhO2 → Rh + O2, which has the rate of its saddle. It's for single molecules, with no oligomer counted.", "fastest_of_them_at_300_°C": "the same in every method", "log10_of_the_forward_rate_per_s": {"100 °C": {"ωB97M-V": -28.6, "PBE0-D3(BJ)": -31.1, "r²SCAN-D4": -42.8, "ωB97M(2)": -45.6, "CCSD(T)": -45.7}, "200 °C": {"ωB97M-V": -20.6, "PBE0-D3(BJ)": -22.6, "r²SCAN-D4": -31.8, "ωB97M(2)": -34.0, "CCSD(T)": -34.1}, "300 °C": {"ωB97M-V": -15.5, "PBE0-D3(BJ)": -17.1, "r²SCAN-D4": -24.7, "ωB97M(2)": -26.5, "CCSD(T)": -26.5}, "400 °C": {"ωB97M-V": -11.9, "PBE0-D3(BJ)": -13.2, "r²SCAN-D4": -19.7, "ωB97M(2)": -21.2, "CCSD(T)": -21.2}}, "spread_across_methods_in_powers_of_ten": {"100 °C": 17.2, "200 °C": 13.5, "300 °C": 11.1, "400 °C": 9.4}, "°C_at_which_the_forward_rate_reaches_0.01_per_s": {"ωB97M-V": "over 800", "PBE0-D3(BJ)": "over 800", "r²SCAN-D4": "over 800", "ωB97M(2)": "over 800", "CCSD(T)": "over 800"}, "°C_at_which_RhO2 → Rh + O2_alone_would_split_1%_of_10_Pa_of_its_reactant_at_equilibrium": {"ωB97M-V": 630, "PBE0-D3(BJ)": 760, "r²SCAN-D4": "over 800", "ωB97M(2)": "over 800", "CCSD(T)": "over 800"}}, "species": [{"species": "RhO2", "spin_in_ωB97M-V": "doublet", "spins_relaxed_in_DFT": ["doublet", "quartet", "sextet"], "in_PBE0-D3(BJ)": {"ligands": [{"ligand": "O", "count": 2, "distances_Å": {"Rh–O": [1.66]}, "summed_bond_order": 1.54, "intrinsic_charge_e": -0.55}], "centre's_charge_e": {"intrinsic": 1.1, "Bader": 1.3}, "dipole_moment_D": 0.88, "highest_filled_level_eV": -7.63, "orbital_gap_eV": 3.08, "zero_point_energy_kJ_per_mol": 13.0, "entropy_at_298_K_J_per_mol_K": 270, "atoms_Å": "Rh 0.000 0.000 0.000; O 1.263 0.769 0.754; O -1.082 -0.300 -1.223"}}, {"species": "RhO", "spin_in_ωB97M-V": "quartet", "spins_relaxed_in_DFT": ["doublet", "quartet", "sextet"], "other_low_spins'_electronic_energies_over_it_kJ_per_mol": {"broken-symmetry doublet": {"ωB97M-V": 33.9, "PBE0-D3(BJ)": 28.3, "r²SCAN-D4": 21.2, "ωB97M(2)": 31.6}}, "in_PBE0-D3(BJ)": {"ligands": [{"ligand": "O", "count": 1, "distances_Å": {"Rh–O": [1.69]}, "summed_bond_order": 1.91, "intrinsic_charge_e": -0.51}], "centre's_charge_e": {"intrinsic": 0.51, "Bader": 0.6}, "atoms_Å": "Rh 0.000 0.000 0.000; O -1.034 -0.525 -1.229"}}, {"species": "O", "spin_in_ωB97M-V": "triplet", "other_low_spins'_electronic_energies_over_it_kJ_per_mol": {"broken-symmetry singlet": {"ωB97M-V": 85.8, "PBE0-D3(BJ)": 72.3, "r²SCAN-D4": 61.5, "ωB97M(2)": 87.5}}}, {"species": "Rh", "spin_in_ωB97M-V": "broken-symmetry doublet", "spins_relaxed_in_DFT": ["doublet", "quartet"], "other_low_spins'_electronic_energies_over_it_kJ_per_mol": {"quartet": {"ωB97M-V": 2.3, "PBE0-D3(BJ)": -29.0, "r²SCAN-D4": -37.9, "ωB97M(2)": -24.1}}}, {"species": "O2", "spin_in_ωB97M-V": "triplet", "in_PBE0-D3(BJ)": {"bond_lengths_Å": {"O–O": [1.19]}, "atoms_Å": "O 0.000 0.000 0.000; O -1.180 0.009 -0.171"}}], "relaxed_again_in_plane_waves": {"method": "From the same search, relaxed in rev-vdW-DF2 with the spin held, and with vibrations by finite differences. Its entropy is harmonic, at 1 bar, with softer modes raised to 50 cm⁻¹.", "species": [{"species": "RhO2", "in_rev-vdW-DF2": {"spin": "doublet", "entropy_at_298_K_J_per_mol_K": 272, "wavenumbers_cm⁻¹_(imaginary_as_negative)": "154 916 958"}}]}, "notes_on_the_results": {"doubts": ["ωB97M-V's energy of RhO2 → Rh + O2 is 153 kJ/mol below CCSD(T)'s 411 (both electronic), so the main value is unsure.", "ωB97M-V's barrier of RhO2 → Rh + O2 is 60 kJ/mol below CCSD(T)'s 338 (both electronic), so the main value is unsure.", "The barrier of RhO2 → Rh + O2 by ωB97M(2) lies 58 kJ/mol outside the other functionals' 278 to 320 (all electronic). Either side may be wrong.", "In ωB97M-V, the saddle of RhO2 → Rh + O2 is a mixture of spins (⟨S²⟩ is 1.40, against 0.75 for a pure doublet), and its energy isn't corrected for that.", "CCSD(T) is unsure for the saddle of RhO2 → Rh + O2, whose T1 diagnostic is 0.063.", "The DFT code warned of the saddle of RhO2 → Rh + O2 in CCSD(T) (failed full ci check, reference not lowest), so that method's value is less sure.", "ωB97M-V's energy of RhO2 → RhO + O is 84 kJ/mol below CCSD(T)'s 452 (both electronic), so the main value is unsure.", "CCSD(T) is unsure for RhO, whose T1 diagnostic is 0.054.", "The DFT code warned of RhO in CCSD(T) (reference not lowest), so that method's value is less sure.", "In ωB97M-V, Rh is a mixture of spins (⟨S²⟩ is 0.85, against 0.75 for a pure doublet), and its energy isn't corrected for that.", "The DFT code warned of Rh in CCSD(T) (excited root, other roots), so that method's value is less sure.", "The methods disagree on the spin of Rh: the quartet is lower in PBE0-D3(BJ) and r²SCAN-D4 and ωB97M(2). Every value is for the doublet.", "The DFT code warned of O2 in CCSD(T) (reference not lowest), so that method's value is less sure."]}, "run_times": ["search over shapes, conformers and spins, with the learned potential OrbMol-v2, 3 runs (2 to 3 atoms): 9 to 16 s each on 4 vCPUs (AMD EPYC).", "rev-vdW-DF2 relaxations and vibrations in plane waves, in the DFT code (3 atoms): 901 s on 8 vCPUs (AMD EPYC).", "single points in four functionals in plane waves, in the DFT code, 8 runs (1 to 3 atoms): 53 to 231 s each on 8 vCPUs (AMD EPYC).", "PBE0-D3(BJ) relaxations and vibrations, in the DFT code, 5 runs (1 to 3 atoms): 7 to 387 s each on 4 vCPUs (AMD EPYC).", "single points in four functionals, with PBE0's charges and bond orders, in the DFT code, 9 runs (1 to 3 atoms): 4 to 137 s each on 4 vCPUs (AMD EPYC).", "survey of the ways to fall apart, with the learned potential OrbMol-v2 (3 atoms): 31 s on 4 vCPUs (Intel Xeon).", "PBE0 single points without and with spin–orbit coupling, in the DFT code, 6 runs (1 to 3 atoms): 4 to 81 s each on 4 vCPUs (AMD EPYC).", "CCSD(T) in a triple-zeta basis, and MP2 in a quadruple-zeta one, in the DFT code, 9 runs (1 to 3 atoms): 3 to 461 s each on 4 vCPUs (AMD EPYC, Intel Xeon).", "search for a saddle point, with the learned potential OrbMol-v2 (3 atoms): 27 s on 4 vCPUs (AMD EPYC).", "PBE0-D3(BJ) saddle search and vibrations, in the DFT code (3 atoms): 446 s on 4 vCPUs (AMD EPYC)."]}